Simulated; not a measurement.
{"step": "Rh(C2H4)(acac)* → Rh(C2H4)* + acac*", "abbreviations": {"acac": "acetylacetonate, C5H7O2"}, "face": "Rh(100)", "about": "Part of a network of reactions for the thermal atomic layer deposition of Rh on itself. The slab was cut from the crystal at rev-vdW-DF2's lattice (a = 3.811 Å), and is 7.6 Å thick, with its lowest 60% of atoms held. In rev-vdW-DF2 its surface energy is 14% above that of the lowest face that was tried, (111). In rev-vdW-DF2's tests of this slab with Cl, CO and an adatom, a finer k-mesh than the energies' moved an energy of adsorption by up to 0.01 eV (0.6%), a wider cell (where the site was the same) by 0.007 eV (0.4%), and more held layers by 0.02 eV (1.1%), where the percentages are of those energies' mean size.", "method": "Plane-wave PAW DFT in our DFT code. rev-vdW-DF2 made the structures and vibrations, from starts that learned potentials proposed, and r²SCAN+rVV10, optB88-vdW and RPBE are single points on those structures. optB88-vdW is close kin to rev-vdW-DF2, so their agreement shows little, and RPBE has no dispersion, so it binds large fragments too weakly. A star marks what is adsorbed. Each fragment is alone in its cell on a clean face, where a film that grows is crowded and rough. Energies are electronic, with no zero-point energy unless they say so. The slab is Rh125, with its lowest 75 atoms held, in a cell of 1.82 nm² by 25 Å, with a dipole correction. Its k-mesh is 2×2 shifted for structures and 3×3 shifted for energies, which are extrapolated from a Gaussian smearing of 0.2 eV. Each energy had a search for lower electronic states. rev-vdW-DF2's also tested for a magnet, and the other methods have spin only where it found one. Wavenumbers are with the slab held still, so by the reduced mass the stretch of a bond to one of its atoms is too low, by up to about half where that atom is much the lighter. Reactants and products are each at their lowest found, and apart, from runs that aren't among those timed here. Atoms count as bonded within 1.22 times the sum of their covalent radii plus 0.1 Å, and hollows of different stacking aren't told apart.", "search": "The learned potential PET-MAD began 64 scans, and refined the lowest, which it also tried at 24 other places. Another learned potential climbed from 32 copies of the lowest tops. DFT tried 2 of the lowest paths, and a lower one may exist. Moves between sites and conformers are taken to be faster than the step. One calculator jumped between all these structures, which is the likely cause of any warning on its trajectory's energy.", "known_errors": ["Against 15 barriers of small molecules on Ru, Rh, Ir and NiAl, derived from measurements (three are those of functionals that match molecular beams, one of them RPBE), the mean absolute error was 0.41 eV (46% of the mean size) in rev-vdW-DF2, 0.50 (55%) in r²SCAN+rVV10, 0.35 (39%) in optB88-vdW and 0.16 (18%) in RPBE. On average rev-vdW-DF2 put the 7 from the gas 0.56 eV (77%) too low, the 5 splittings on the surface 0.29 eV (31%) too low and the 3 recombinations 0.28 eV (22%) too high. In rev-vdW-DF2, 29 differences between them of over 0.2 eV (0.87 on average) were 58% off, and 86% had the right sign. So rev-vdW-DF2 missed our pass mark (0.2 eV and 25%, with differences under 50% off and 85% right in sign). RPBE met it. Trends between faces are barely tested. No measured case had a halogen, a precursor or a large ligand, or was on Mo or a silicide.", "In all 26 whole reactions that were checked against tabulated enthalpies (of metal halides, carbonyls and RuO₄), all four methods put the way from the gaseous precursor to the film too far uphill, by a mean 1.6 to 1.9 eV a molecule (47% to 57% of the mean size). Their spread doesn't show this error, and how it's shared among the steps is unknown.", "A random 162 steps were searched again on PET-MAD alone, about three times as hard and from another seed. In rev-vdW-DF2 its top was over 0.1 eV lower (about 14% of a typical barrier) in 24, and that much higher in 11. Only 10 of the lower ones were converged saddles that lead to the products, and those were at most 0.5 eV lower.", "As a test of the program alone, VASP made r²SCAN+rVV10 single points on the same structures for 1099 steps of smaller fragments without spin. Its barriers differed from our DFT code's by a mean 0.004 eV (0.6% of their mean size), and by at most 0.03."], "outcome": "The top is a saddle that was converged on DFT's forces, with a negative curvature along its mode. DFT relaxations from its two sides gave the structures before and after it. Those could stop at 0.05 eV/Å, so either may be a shelf and no true minimum.", "top_above_the_reactants_eV": {"rev-vdW-DF2": 0.47, "r²SCAN+rVV10": 0.44, "optB88-vdW": 0.46, "RPBE": 0.5, "range": "0.06 eV, 13% of their mean size (0.03 eV without RPBE)"}, "reaction_energy_eV": {"rev-vdW-DF2": 0.17, "r²SCAN+rVV10": 0.22, "optB88-vdW": 0.16, "RPBE": -0.02, "range": "0.24 eV, 168% of their mean size (0.06 eV without RPBE)", "signs": "too near zero to tell"}, "rates": {"about": "By transition-state theory, at kT/h over the highest in free energy of the top and the two sides, with no tunnelling, diffusion or count of equivalent paths. Where two fragments meet, a constant is per site, and is to be multiplied by both coverages. The adsorbate's atoms vibrate harmonically on a rigid slab, with imaginary modes and those under 50 cm⁻¹ raised to that, which understates the entropy of what is loosely bound.", "°C": [200, 300, 400], "forward": {"rev-vdW-DF2_zero_point_change_to_the_top_eV": -0.03, "rev-vdW-DF2_prefactor_over_the_top_at_300_°C_per_s": "7.2e+12", "log10_rate_constant_per_s": {"rev-vdW-DF2": [8.1, 9.0, 9.6], "r²SCAN+rVV10": [8.4, 9.2, 9.8], "optB88-vdW": [8.3, 9.1, 9.7], "RPBE": [7.8, 8.7, 9.3], "range": [0.6, 0.5, 0.5], "range_without_RPBE": [0.3, 0.2, 0.2]}}, "backward": {"rev-vdW-DF2_zero_point_change_to_the_top_eV": -0.02, "rev-vdW-DF2_prefactor_over_the_top_at_300_°C_per_s": "2.3e+12", "log10_rate_constant_per_s": {"rev-vdW-DF2": [9.4, 9.9, 10.3], "r²SCAN+rVV10": [10.2, 10.6, 10.9], "optB88-vdW": [9.4, 9.9, 10.3], "RPBE": [7.0, 7.9, 8.6], "range": [3.2, 2.7, 2.3], "range_without_RPBE": [0.8, 0.7, 0.6]}}}, "in_rev-vdW-DF2": {"apart": {"Rh(C2H4)(acac)*": "Rh to 4 Rh; C to 1 Rh (×2); O to 1 Rh (×2); C to 2 Rh", "Rh(C2H4)*": "Rh to 4 Rh", "acac*": "C to 1 Rh (×2); O to 1 Rh (×2); C to 2 Rh"}, "along_the_path": {"before": {"eV_against_the_top_on_the_structures_mesh": -0.45, "parting_Rh1–O13_Å": 2.23, "bonded": "Rh to 4 Rh; C to 1 Rh (×2); O to 1 Rh (×2); C to 2 Rh"}, "top": {"eV_against_the_top_on_the_structures_mesh": 0.0, "parting_Rh1–O13_Å": 2.85, "bonded": "Rh to 4 Rh; C to 1 Rh (×3); O to 1 Rh; O to 2 Rh"}, "after": {"eV_against_the_top_on_the_structures_mesh": -0.03, "parting_Rh1–O13_Å": 3.07, "bonded": "Rh to 4 Rh; C to 1 Rh (×3); O to 2 Rh (×2)"}}, "at_the_top": {"bonds_to_the_slab_Å": {"Rh1–Rh(s)": [2.57, 2.58, 2.59, 2.59], "C12–Rh(s)": [2.27], "O13–Rh(s)": [2.05], "C14–Rh(s)": [2.14], "C16–Rh(s)": [2.24], "O21–Rh(s)": [2.09, 2.32]}, "own_bonds_Å": {"Rh1–C2": 2.19, "Rh1–C5": 2.1, "C2–C5": 1.41, "C8–C12": 1.52, "C12–O13": 1.36, "C12–C14": 1.47, "C14–C16": 1.45, "C16–C17": 1.51, "C16–O21": 1.35}, "bader_charge_e": -0.7, "bader_charges_e": {"Rh1": 0.17, "C2": -0.1, "C5": -0.12, "C8": 0.02, "C12": 0.51, "O13": -0.98, "C14": -0.09, "C16": 0.55, "C17": 0.01, "O21": -1.0}, "work_function_eV": {"clean": 5.37, "with_it": 4.62}, "d_band_centre_of_the_bonded_atoms_when_clean_eV": -1.69, "largest_move_of_a_slab_atom_Å": 0.14, "wavenumbers_cm-1": "51i 35 59 80 99 120 125 134 149 156 173 199 222 225 250 278 327 353 374 424 427 469 495 565 585 607 792 799 831 846 877 899 926 934 971 981 986 1076 1146 1181 1202 1208 1238 1335 1347 1377 1380 1402 1411 1415 1415 1473 2791 2898 2928 2975 2993 3015 3019 3034 3042 3071 3105", "structure_Å": "Rh1 0.00 0.00 1.75; C2 1.26 -1.30 2.99; H3 1.01 -2.35 2.83; H4 2.32 -1.05 2.87; C5 0.42 -0.47 3.75; H6 0.81 0.43 4.23; H7 -0.51 -0.87 4.18; C8 -1.16 3.52 2.99; H9 -1.08 4.62 3.04; H10 -0.18 3.10 2.71; H11 -1.43 3.15 4.00; C12 -2.23 3.08 2.01; O13 -2.26 1.73 1.80; C14 -3.53 3.75 2.11; H15 -3.48 4.71 2.65; C16 -4.87 3.21 2.00; C17 -5.97 3.91 2.76; H18 -5.76 4.98 2.91; H19 -6.96 3.81 2.25; H20 -6.09 3.42 3.74; O21 -5.16 1.93 1.69; Rh(s) -1.36 -1.35 0.04; Rh(s) -1.32 1.39 0.01; Rh(s) 1.38 -1.35 0.04; Rh(s) 1.36 1.39 0.05; Rh(s) -1.44 4.02 0.10; Rh(s) -4.12 4.14 0.10; Rh(s) -4.00 1.31 0.06; Rh(s) -6.75 1.39 0.09"}}, "notes": ["Whatever has over nine atoms other than H is in a wider cell than the rest. Each energy is taken against its own cell's clean slab."], "run_times": ["a search for a fragment's poses with the learned potential PET-MAD (146 atoms): 1,767 s on 16 vCPUs (Intel Xeon).", "a search for a step's saddles with the learned potential PET-MAD (146 atoms): 6,623 s on 16 vCPUs (AMD EPYC).", "rev-vdW-DF2 search for a saddle and its ends in our DFT code, with the learned potential PET-MAD choosing the steps (146 atoms): 2,997 s on 16 vCPUs (Intel Xeon).", "rev-vdW-DF2 relaxation of a slab in our DFT code (125 atoms): 209 s on 16 vCPUs (Intel Xeon).", "a run of our DFT code that needed more memory, 2 runs (125 to 146 atoms): 423 to 912 s each on 16 vCPUs (Intel Xeon).", "rev-vdW-DF2 single point on a slab in our DFT code, with a search for lower electronic states, 2 runs (125 to 146 atoms): 392 to 1,073 s each on 32 vCPUs (AMD EPYC, Intel Xeon).", "r²SCAN+rVV10 single point on a slab in our DFT code, with a search for lower electronic states, 2 runs (125 to 146 atoms): 401 to 561 s each on 16 vCPUs (AMD EPYC, Intel Xeon).", "optB88-vdW single point on a slab in our DFT code, with a search for lower electronic states, 2 runs (125 to 146 atoms): 151 to 237 s each on 16 vCPUs (AMD EPYC, Intel Xeon).", "RPBE single point on a slab in our DFT code, with a search for lower electronic states, 2 runs (125 to 146 atoms): 285 to 293 s each on 16 vCPUs (Intel Xeon).", "rev-vdW-DF2 single point on a slab in our DFT code, with a search for lower electronic states (125 atoms): 210 s on 16 vCPUs (Intel Xeon).", "searches for saddles and their ends with a learned potential, and not DFT (146 atoms): 15 s on one shared H100.", "rev-vdW-DF2 force constants of an adsorbate by finite differences in our DFT code, 4 runs (146 atoms): 1,387 to 3,384 s each on 16 vCPUs (AMD EPYC, Intel Xeon)."]}